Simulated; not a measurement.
{"formula": "CsCaCrCl6", "space_group": "P312", "property": "orbital make-up of the electronic states", "method": {"name": "r²SCAN+U+rVV10 (U = 1 eV on Cr), with Löwdin's projections of the states", "program": "our DFT code", "known_error": "In our tests on eleven compounds of Cr to Ni, VASP's U, which acts on other orbitals than our DFT code's, gave the d states 1 to 9 points more of the valence edge, in one made the lowest empty state another band's, and moved the d states' centre up by up to 0.4 eV and the anion's p down by up to 0.6 in the five where those were compared, while another choice of orbitals often changes a share by 10 to 60% of itself."}, "notes": ["Our DFT code projects the states on free atoms' orbitals, made orthogonal by Löwdin's method, and our own script averages over energy, so counts and shares are approximate.", "A shell's centre is the mean energy of the middle 80% of its filled states, over all its element's atoms, and its marks are the means around their 10% and 90% points. Its count includes its share of the bonds, so a formally empty shell has one too.", "Energies are from the valence-band top, and states are counted down to −17 eV. A shell may have gaps between its marks, so its centre is a mean and needn't be a level. Weight in a distant band can pull a mark far out, and the centre too.", "The U lowers the filled states of the shell that it acts on and raises the empty ones, so these figures depend on its size.", "The shares of the highest filled and the lowest empty state are means over any states that are degenerate with them. Those within 0.3 eV can differ, since a flatter band nearby can outweigh that state.", "The rest of the states lies in shells that aren't named, such as most elements' outer s, or in no orbital, as between the atoms. Most metals' empty p shells aren't projected on, so their neighbours' counts and shares take in part of that weight.", "The empty d shell of Ca is projected on for the shares, and not for the counts.", "The empty d shell of Cs isn't projected on, so the other atoms' shares take in part of that weight.", "The d shell of Ca is wide enough to take in part of the neighbours' states, so its weight in the filled states can be too high.", "These states are calculated without spin–orbit coupling, which would split Cs 5p.", "The remaining notes are on the crystal's structure and ground state.", "In our tests on five chlorides and bromides, the gap in r²SCAN with a U was up to 1.5 eV too narrow.", "r²SCAN+U+rVV10 can choose the wrong magnetic order, or give one to a crystal that really has none."], "caution": "The crystal's structure or ground state is in some doubt; see the notes after the results.", "values": {"filled_shells": {"Cs 5p": {"electrons_per_atom": 6.0, "centre_eV": -6.05, "lower_mark_eV": -6.1, "upper_mark_eV": -5.7}, "Cr 3d": {"electrons_per_atom": 4.4, "centre_eV": -1.79, "lower_mark_eV": -4.0, "upper_mark_eV": -0.1}, "Cl 3p": {"electrons_per_atom": 5.6, "centre_eV": -1.41, "lower_mark_eV": -2.8, "upper_mark_eV": -0.3}}, "shares_within_0.3_eV_of_the_valence_band_top_percent": {"Cl 3p": 60, "Cr 3d": 38, "Ca 3d": 1, "the rest": 2}, "shares_within_0.3_eV_of_the_conduction_band_bottom_percent": {"Cr 3d": 61, "Cl 3p": 32, "Ca 3d": 1, "the rest": 6}, "shares_of_the_highest_filled_state_percent": {"Cl 3p": 65, "Cr 3d": 33, "the rest": 1}, "shares_of_the_lowest_empty_state_percent": {"Cr 3d": 62, "Cl 3p": 30, "Ca 3d": 1, "the rest": 6}, "other_spins_edge_below_the_valence_band_top_eV": 0.29, "other_spins_edge_above_the_conduction_band_bottom_eV": 1.34, "top_and_bottom_have_opposite_spins": false}, "structure": {"cell": {"a": 6.644, "c": 7.594}, "sites": [["Cs", "1a", 0, 0, 0], ["Ca", "1d", "1/3", "2/3", 0.5], ["Cr", "1f", "2/3", "1/3", 0.5], ["Cl", "6l", 0.3844, 0.0394, 0.6835]], "relaxed_in": "r²SCAN+U+rVV10 (U = 1 eV on Cr)", "starting_structure": "a calculated one from the Alexandria database"}, "ground_state": {"method": "r²SCAN+U+rVV10", "program": "our DFT code", "energy_above_hull_meV_per_atom": 57, "magnetic_order": "ferromagnetic", "kind_of_order_is_decided_in_this_method": false}, "notes_on_the_results": {"notes": ["The highest energy at which Cs 5p holds most of the states is −6.00 eV, and the next band begins 2.45 eV above that.", "The remaining notes are on the crystal's structure and ground state.", "The magnetic order is undecided, since the lowest states are too close to rank with confidence."]}, "run_times": {"this_property": ["Our DFT code, r²SCAN+U+rVV10 single point with density of states, 2 runs (9 atoms, 100 k-points, 800-point k-mesh for the density of states, spin-polarised): 36 to 46 s each on 16 vCPUs.", "Of these, the runs added for the analysis of the shells (methods run: r²SCAN+U+rVV10) used 9.6 vCPU-minutes.", "Of these, the runs added for the analysis of the band edges (methods run: r²SCAN+U+rVV10) used 12 vCPU-minutes.", "A calculation may also rest on runs that weren't added for it."]}}